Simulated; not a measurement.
{"formula": "ScMg2Pd2Zn", "space_group": "Pmc2_1", "property": "Bader charges", "method": {"name": "r²SCAN, with Bader's analysis of the density", "program": "our DFT code", "known_error": "In our tests on over 100 crystals, our DFT code's and VASP's mean charges of an element differed by 0.01 e in the median, and by about 0.3 e at most, in perchlorates, where our DFT code's match a calculation with all the electrons."}, "notes": ["Sites are numbered by element in the order of the structure's list, and are given only where an element's atoms differ by 0.05 e or more.", "A Bader charge is not an oxidation state: in a salt it's usually smaller, and in an alloy it also counts how the atoms share the space.", "Our own script averages the atoms' charges, and gives any maximum of the density on a bond between two like atoms of a non-metal or metalloid to those atoms.", "Electrons between the atoms, as in an electride, count as an atom's unless the density has a maximum there."], "values": {"mean_charges_e": {"Sc": 1.6, "Mg": 1.5, "Pd": -2.21, "Zn": -0.19}, "charges_of_unlike_sites_e": {"Pd1": -2.27, "Pd2": -2.15}, "mean_basin_volumes_Å3": {"Sc": 11.7, "Mg": 6.8, "Pd": 32.0, "Zn": 17.5}}, "structure": {"cell": {"a": 3.877, "b": 8.238, "c": 6.685}, "sites": [["Sc", "2a", 0, 0.0828, 0], ["Mg", "2a", 0, 0.311, 0.408], ["Mg", "2b", 0.5, 0.4232, 0.0828], ["Pd", "2a", 0, 0.3783, 0.7957], ["Pd", "2b", 0.5, 0.1061, 0.2959], ["Zn", "2b", 0.5, 0.1915, 0.6815]], "relaxed_in": "r²SCAN", "starting_structure": "a calculated one from the Alexandria database"}, "ground_state": {"method": "r²SCAN", "program": "our DFT code", "energy_above_hull_meV_per_atom": 42, "magnetic_order": "none"}, "run_times": {"this_property": ["Our DFT code, r²SCAN single point with Bader charges (12 atoms, 420 k-points): 14 s on 16 vCPUs (AMD EPYC)."]}}